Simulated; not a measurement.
{"formula": "Fe4Co3", "space_group": "R3m", "property": "orbital make-up of the electronic states", "method": {"name": "r²SCAN, with Löwdin's projections of the states", "program": "our DFT code", "known_error": "In our tests on 61 crystals, our DFT code and VASP agreed within 0.05 eV on a centre and 1 point on a share nine times in ten, but another choice of orbitals often changes a share by 10 to 60% of itself, and typically moves a centre by 0.1 eV, or by 0.3 for an early metal's d and 0.7 for a metal's p."}, "notes": ["Our DFT code projects the states on free atoms' orbitals, made orthogonal by Löwdin's method, and our own script averages over energy, so counts and shares are approximate.", "A shell's centre is the mean energy of the middle 80% of its filled states, over all its element's atoms, and its marks are the means around their 10% and 90% points. Its count includes its share of the bonds, so a formally empty shell has one too.", "Energies are from the Fermi level, and states are counted down to −12 eV. A shell may have gaps between its marks, so its centre is a mean and needn't be a level. Weight in a distant band can pull a mark far out, and the centre too.", "Densities of states are of both spins, and are converged to about 5%, except beside narrow peaks and in dips. Those at the Fermi level are averaged over about 0.1 eV, so beside a steep edge they take in its tail.", "The rest of the states lies in shells that aren't named, such as most elements' outer s, or in no orbital, as between the atoms. Most metals' empty p shells aren't projected on, so their neighbours' counts and shares take in part of that weight.", "The remaining notes are on the crystal's structure and ground state.", "r²SCAN puts the magnetic metals Cr, Fe and Co too low in energy beside many of their compounds, so one that has been made can seem unstable, most of all where that element is among its competing phases.", "r²SCAN can give a metal moments that are too large, or that the real one lacks, and can choose the wrong order."], "caution": "The crystal's structure or ground state is in some doubt; see the notes after the results.", "structure": {"cell": {"a": 4.007, "c": 17.184}, "sites": [["Fe", "3a", 0, 0, 0], ["Fe", "3a", 0, 0, 0.1435], ["Fe", "3a", 0, 0, 0.2867], ["Fe", "3a", 0, 0, 0.5714], ["Co", "3a", 0, 0, 0.4287], ["Co", "3a", 0, 0, 0.7142], ["Co", "3a", 0, 0, 0.8567]], "relaxed_in": "r²SCAN", "starting_structure": "a calculated one from the Alexandria database"}, "values": {"filled_shells": {"Fe 3d": {"electrons_per_atom": 6.7, "centre_eV": -2.85, "lower_mark_eV": -5.0, "upper_mark_eV": -1.1}, "Co 3d": {"electrons_per_atom": 7.7, "centre_eV": -2.99, "lower_mark_eV": -5.0, "upper_mark_eV": -1.4}}, "states_at_the_fermi_level_per_eV_per_atom": 0.45, "mean_states_per_eV_per_atom_in_ranges_from_the_fermi_level": {"−1.5 to 0 eV": 0.81, "−0.3 to 0 eV": 0.38, "0 to 0.3 eV": 0.5, "0 to 1.5 eV": 0.83}, "shares_at_the_fermi_level_percent": {"Co 3d": 41, "Fe 3d": 38, "the rest": 20}, "states_at_the_fermi_level_per_eV_per_atom_of_its_element": {"Fe 3d": 0.3, "Co 3d": 0.44}}, "ground_state": {"method": "r²SCAN", "program": "our DFT code", "energy_above_hull_meV_per_atom": 66, "magnetic_order": "ferromagnetic"}, "notes_on_the_results": {"notes": ["Within 1.5 eV of the Fermi level the density of states, per eV and atom and averaged over about 0.1 eV, is highest (1.72) at −1.45 eV. Within 1.5 eV of the Fermi level it is lowest (0.33) at −0.45 eV.", "The remaining notes are on the crystal's structure and ground state.", "Another structure of this formula, one from Alexandria in space group I4/mmm, lies 59 meV per atom below the crystal."]}, "run_times": {"this_property": ["Our DFT code, r²SCAN single point with density of states (7 atoms, 10×10×10 k-mesh, 19×19×19 k-mesh for the density of states, spin-polarised): 1.7 min on 16 vCPUs (Intel Xeon)."]}}